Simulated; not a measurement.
{"formula": "Ni3P", "space_group": "Cmcm", "property": "surface energy and work function", "of": {"face": "(0 0 1)", "termination": "Ni, with NiP at 1.26 Å beneath it as cut"}, "method": {"name": "r²SCAN on a slab", "program": "dft", "known_error": "In our r²SCAN tests, work functions were 0.2 eV too low on average and up to 0.7 (37 faces of 16 crystals), and five elements' mean surface energies within 21% of measurement; compounds' are untested."}, "notes": ["The slab has no spin, so any moment that Ni would take up at the face is left out.", "The surface stress is rough: in our test on one face of a metal, it went from 0.8 to 1.9 N/m with the mesh and the thickness.", "The cut breaks 53.6 Ni–Ni (2.37 to 2.72 Å) and 15.3 Ni–P (2.22 Å) bonds per nm², for the two new faces together.", "The slab is bare and stoichiometric. A learned potential (PET-OMat) chose its cut and starting positions, from which r²SCAN relaxed it. A reconstruction may have been missed, and no other thickness was tried."], "caution": "The crystal's structure or ground state is in some doubt; see the notes after the results.", "structure": {"cell": {"a": 3.353, "b": 7.785, "c": 6.58}, "sites": [["Ni", "4c", 0, 0.0567, 0.25], ["Ni", "8f", 0, 0.3563, 0.0588], ["P", "4c", 0, 0.7593, 0.25]], "relaxed_in": "r²SCAN", "starting_structure": "a calculated one from the Alexandria database", "slab": {"atoms": 16, "thickness_A": 13.2, "surface_cell": {"a": 3.35, "b": 4.24, "gamma": 66.7}}}, "values": {"surface_energy_J_per_m2": 2.13, "work_function_eV": 4.06, "tensile_surface_stress_averaged_over_directions_N_per_m": 2.5, "outer_atoms_move_out_from_slab_middle_A": {"Ni": -0.19}}, "ground_state": {"method": "r²SCAN", "program": "dft", "energy_above_hull_meV_per_atom": 7, "magnetic_order": "none"}, "notes_on_the_results": {"notes": ["Another cut of this face gives 2.21 J/m².", "The remaining notes are on the crystal's structure and ground state.", "The crystal lies 7 meV per atom above another structure of this formula, a measured one (COD 9011823) in space group I-4."]}, "run_times": {"this_property": ["The learned potential PET-OMat, first guess at the structure, which DFT may not use (8 atoms): 11 s on 4 vCPUs (AMD EPYC).", "The learned potential PET-OMat, screening and relaxations of candidate slabs, 3 runs (at most 112 atoms): from 30 s (1 face) to 2.8 min (13 faces) on 16 vCPUs, summing to 3.9 min.", "r²SCAN relaxation in a fixed cell, 4 runs (cell with vacuum): from 21 s (16 atoms, 121 k-points, 5 steps) to 86 s (32 atoms, 54 k-points, 4 steps) on 16 vCPUs (AMD EPYC), summing to 3.9 min.", "r²SCAN single point, 8 runs: from 14 s (8 atoms, 2,890 k-points) to 2.1 min (32 atoms, 117 k-points, cell with vacuum) on 16 vCPUs (AMD EPYC), summing to 7.2 min.", "Together these used 4.0 vCPU-hours.", "These runs were for 4 cuts of its faces together."]}}